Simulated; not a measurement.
{"step": "CF2O* → CFO* + F*", "face": "Rh(100)", "about": "Part of a network of reactions for the thermal atomic layer deposition of Rh on itself. The slab was cut from the crystal at rev-vdW-DF2's lattice (a = 3.811 Å), and is 7.6 Å thick, with its lowest 60% of atoms held. In rev-vdW-DF2 its surface energy is 14% above that of the lowest face that was tried, (111). In rev-vdW-DF2's tests of this slab with Cl, CO and an adatom, a finer k-mesh than the energies' moved an energy of adsorption by up to 0.01 eV (0.6%), a wider cell (where the site was the same) by 0.007 eV (0.4%), and more held layers by 0.02 eV (1.1%), where the percentages are of those energies' mean size.", "method": "Plane-wave PAW DFT in our DFT code. rev-vdW-DF2 made the structures and vibrations, from starts that learned potentials proposed, and r²SCAN+rVV10, optB88-vdW and RPBE are single points on those structures. optB88-vdW is close kin to rev-vdW-DF2, so their agreement shows little, and RPBE has no dispersion, so it binds large fragments too weakly. A star marks what is adsorbed. Each fragment is alone in its cell on a clean face, where a film that grows is crowded and rough. Energies are electronic, with no zero-point energy unless they say so. The slab is Rh80, with its lowest 48 atoms held, in a cell of 1.16 nm² by 22.5 Å, with a dipole correction. Its k-mesh is 2×2 shifted for structures and 3×3 for energies, which are extrapolated from a Gaussian smearing of 0.2 eV. Each energy had a search for lower electronic states. rev-vdW-DF2's also tested for a magnet, and the other methods have spin only where it found one. Wavenumbers are with the slab held still, so by the reduced mass the stretch of a bond to one of its atoms is too low, by up to about half where that atom is much the lighter. Reactants and products are each at their lowest found, and apart, from runs that aren't among those timed here. Free molecules and solids were relaxed in rev-vdW-DF2 too, in cells and meshes of their own, and each method has one cutoff for them and the slab. Atoms count as bonded within 1.22 times the sum of their covalent radii plus 0.1 Å, and hollows of different stacking aren't told apart.", "search": "The learned potential PET-MAD began 18 scans and 40 guesses with the bonds half made, and refined the lowest, which it also tried at 24 other places. Another learned potential climbed from 32 copies of the lowest tops. DFT tried 2 of the lowest paths, and a lower one may exist. Moves between sites and conformers are taken to be faster than the step. One calculator jumped between all these structures, which is the likely cause of any warning on its trajectory's energy.", "known_errors": ["Against 15 barriers of small molecules on Ru, Rh, Ir and NiAl, derived from measurements (three are those of functionals that match molecular beams, one of them RPBE), the mean absolute error was 0.41 eV (46% of the mean size) in rev-vdW-DF2, 0.50 (55%) in r²SCAN+rVV10, 0.35 (39%) in optB88-vdW and 0.16 (18%) in RPBE. On average rev-vdW-DF2 put the 7 from the gas 0.56 eV (77%) too low, the 5 splittings on the surface 0.29 eV (31%) too low and the 3 recombinations 0.28 eV (22%) too high. In rev-vdW-DF2, 29 differences between them of over 0.2 eV (0.87 on average) were 58% off, and 86% had the right sign. So rev-vdW-DF2 missed our pass mark (0.2 eV and 25%, with differences under 50% off and 85% right in sign). RPBE met it. Trends between faces are barely tested. No measured case had a halogen, a precursor or a large ligand, or was on Mo or a silicide.", "A random 162 steps were searched again on PET-MAD alone, about three times as hard and from another seed. In rev-vdW-DF2 its top was over 0.1 eV lower (about 14% of a typical barrier) in 24, and that much higher in 11. Only 10 of the lower ones were converged saddles that lead to the products, and those were at most 0.5 eV lower.", "As a test of the program alone, VASP made r²SCAN+rVV10 single points on the same structures for 1099 steps of smaller fragments without spin. Its barriers differed from our DFT code's by a mean 0.004 eV (0.6% of their mean size), and by at most 0.03."], "outcome": "The top is a saddle that was converged on DFT's forces, with a negative curvature along its mode. DFT relaxations from its two sides gave the structures before and after it. Those could stop at 0.05 eV/Å, so either may be a shelf and no true minimum.", "top_above_the_reactants_eV": {"rev-vdW-DF2": 0.12, "r²SCAN+rVV10": 0.14, "optB88-vdW": 0.1, "RPBE": 0.14, "range": "0.04 eV, 32% of their mean size (0.04 eV without RPBE)"}, "top_above_the_free_molecule_eV": {"rev-vdW-DF2": -0.63, "r²SCAN+rVV10": -0.97, "optB88-vdW": -0.69, "RPBE": 0.3, "range": "1.27 eV, 196% of their mean size (0.34 eV without RPBE)", "signs": "differ, but only by RPBE's"}, "reaction_energy_eV": {"rev-vdW-DF2": -0.91, "r²SCAN+rVV10": -1.0, "optB88-vdW": -0.92, "RPBE": -0.87, "range": "0.13 eV, 14% of their mean size (0.09 eV without RPBE)", "signs": "agree"}, "rates": {"about": "By transition-state theory, at kT/h over the highest in free energy of the top and the two sides, with no tunnelling, diffusion or count of equivalent paths. Where two fragments meet, a constant is per site, and is to be multiplied by both coverages. The adsorbate's atoms vibrate harmonically on a rigid slab, with imaginary modes and those under 50 cm⁻¹ raised to that, which understates the entropy of what is loosely bound.", "°C": [200, 300, 400], "forward": {"rev-vdW-DF2_zero_point_change_to_the_top_eV": -0.03, "rev-vdW-DF2_prefactor_over_the_top_at_300_°C_per_s": "8.3e+12", "log10_rate_constant_per_s": {"rev-vdW-DF2": [11.9, 12.1, 12.3], "r²SCAN+rVV10": [11.8, 12.0, 12.2], "optB88-vdW": [12.1, 12.3, 12.4], "RPBE": [11.8, 12.0, 12.2], "range": [0.3, 0.3, 0.2], "range_without_RPBE": [0.3, 0.3, 0.2]}}, "backward": {"rev-vdW-DF2_zero_point_change_to_the_top_eV": 0.0, "rev-vdW-DF2_prefactor_over_the_top_at_300_°C_per_s": "5.0e+12", "log10_rate_constant_per_s": {"rev-vdW-DF2": [1.6, 3.6, 4.9], "r²SCAN+rVV10": [0.5, 2.7, 4.2], "optB88-vdW": [1.7, 3.6, 5.0], "RPBE": [1.9, 3.8, 5.1], "range": [1.4, 1.1, 0.9], "range_without_RPBE": [1.2, 0.9, 0.8]}}, "from_the_gas": {"about": "Of an ideal gas that is trapped at every collision, and then either leaves or takes this step, on 15 sites a nm².", "collisions_per_site_and_s_at_10_Pa": [9900.0, 9000.0, 8300.0], "log10_chance_per_collision": {"rev-vdW-DF2": [0.0, 0.0, -0.1], "r²SCAN+rVV10": [0.0, 0.0, 0.0], "optB88-vdW": [0.0, 0.0, 0.0], "RPBE": [-7.5, -6.9, -6.4], "range": [7.5, 6.9, 6.4], "range_without_RPBE": [0.0, 0.0, 0.1]}}}, "in_rev-vdW-DF2": {"apart": {"CF2O*": "O to 2 Rh; C to 1 Rh", "F*": "F to 2 Rh", "CFO*": "O to 2 Rh; C to 2 Rh"}, "along_the_path": {"before": {"eV_against_the_top_on_the_structures_mesh": -0.12, "parting_C2–F4_Å": 1.43, "bonded": "O to 2 Rh; C to 1 Rh"}, "top": {"eV_against_the_top_on_the_structures_mesh": 0.0, "parting_C2–F4_Å": 1.79, "bonded": "O to 2 Rh; C to 1 Rh; F to 1 Rh"}, "after": {"eV_against_the_top_on_the_structures_mesh": -1.0, "parting_C2–F4_Å": 3.03, "bonded": "O to 2 Rh; C to 2 Rh; F to 2 Rh"}}, "at_the_top": {"bonds_to_the_slab_Å": {"O1–Rh(s)": [2.16, 2.27], "C2–Rh(s)": [2.02], "F4–Rh(s)": [2.1]}, "own_bonds_Å": {"O1–C2": 1.3, "C2–F3": 1.34, "C2–F4": 1.79}, "bader_charge_e": -0.86, "bader_charges_e": {"O1": -1.05, "C2": 1.36, "F3": -0.62, "F4": -0.56}, "work_function_eV": {"clean": 5.37, "with_it": 5.76}, "d_band_centre_of_the_bonded_atoms_when_clean_eV": -1.69, "largest_move_of_a_slab_atom_Å": 0.12, "wavenumbers_cm-1": "263i 98 111 135 206 297 325 404 527 679 1042 1165", "structure_Å": "O1 0.00 0.00 1.68; C2 1.22 -0.45 1.74; F3 1.50 -1.08 2.89; F4 2.14 1.05 2.08; Rh(s) -0.55 -1.29 0.04; Rh(s) -0.50 1.51 0.06; Rh(s) 2.17 -1.18 0.10; Rh(s) 2.27 1.58 0.05"}}, "notes": ["In RPBE the reactant lies above the free molecule at this structure, so that method's rates here mean little.", "No barrier was sought between the gas and its adsorbed state."], "run_times": ["a search for a fragment's poses with the learned potential PET-MAD (84 atoms): 500 s on 16 vCPUs (AMD EPYC).", "a search for a step's saddles with the learned potential PET-MAD (84 atoms): 593 s on 16 vCPUs (AMD EPYC).", "rev-vdW-DF2 search for a saddle and its ends in our DFT code, with the learned potential PET-MAD choosing the steps (84 atoms): 1,014 s on 16 vCPUs (Intel Xeon).", "rev-vdW-DF2 relaxation of a slab in our DFT code (80 atoms): 67 s on 16 vCPUs (Intel Xeon).", "rev-vdW-DF2 single point on a slab in our DFT code, with a search for lower electronic states, 3 runs (80 to 84 atoms): 26 to 665 s each on 16 vCPUs (AMD EPYC).", "r²SCAN+rVV10 single point on a slab in our DFT code, with a search for lower electronic states, 2 runs (80 to 84 atoms): 309 to 468 s each on 16 vCPUs (Intel Xeon).", "optB88-vdW single point on a slab in our DFT code, with a search for lower electronic states, 2 runs (80 to 84 atoms): 58 to 98 s each on 16 vCPUs (AMD EPYC, Intel Xeon).", "RPBE single point on a slab in our DFT code, with a search for lower electronic states, 2 runs (80 to 84 atoms): 41 to 104 s each on 16 vCPUs (Intel Xeon).", "searches for saddles and their ends with a learned potential, and not DFT (84 atoms): 16 s on one shared H100.", "rev-vdW-DF2 force constants of an adsorbate by finite differences in our DFT code (84 atoms): 624 s on 16 vCPUs (Intel Xeon)."]}